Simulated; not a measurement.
{"formula": "TiFeRh6", "space_group": "P4/mmm", "property": "Bader charges", "method": {"name": "r²SCAN, with Bader's analysis of the density", "program": "our DFT code", "known_error": "In our tests on over 100 crystals, our DFT code's and VASP's mean charges of an element differed by 0.01 e in the median, and by about 0.3 e at most, in perchlorates, where our DFT code's match a calculation with all the electrons."}, "notes": ["A Bader charge is not an oxidation state: in a salt it's usually smaller, and in an alloy it also counts how the atoms share the space.", "Our own script averages the atoms' charges, and gives any maximum of the density on a bond between two like atoms of a non-metal or metalloid to those atoms.", "Electrons between the atoms, as in an electride, count as an atom's unless the density has a maximum there.", "The remaining notes are on the crystal's structure and ground state.", "r²SCAN puts the magnetic metals Cr, Fe and Co too low in energy beside many of their compounds, so one that has been made can seem unstable, most of all where that element is among its competing phases.", "r²SCAN can give a metal moments that are too large, or that the real one lacks, and can choose the wrong order."], "values": {"mean_charges_e": {"Ti": 1.56, "Fe": 0.78, "Rh": -0.39}, "mean_basin_volumes_Å3": {"Ti": 8.8, "Fe": 10.0, "Rh": 15.2}}, "structure": {"cell": {"a": 5.371, "c": 3.803}, "sites": [["Ti", "1a", 0, 0, 0], ["Fe", "1c", 0.5, 0.5, 0], ["Rh", "2f", 0, 0.5, 0], ["Rh", "4k", 0.2528, 0.2528, 0.5]], "relaxed_in": "r²SCAN", "starting_structure": "a calculated one from the Alexandria database"}, "ground_state": {"method": "r²SCAN", "program": "our DFT code", "energy_above_hull_meV_per_atom": 17, "magnetic_order": "antiferromagnetic"}, "run_times": {"this_property": ["Our DFT code, r²SCAN single point with Bader charges (16 atoms, 448 k-points, spin-polarised): 42 s on 16 vCPUs (AMD EPYC)."]}}